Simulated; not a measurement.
{"formula": "SnO2", "space_group": "P4_2/mnm", "property": "electronic permittivity and Born charges", "method": {"name": "HSE06 perturbation theory, with the ions held, on the structure from r²SCAN", "program": "dft", "known_error": "In our tests of HSE06 on 19 crystals without moments, the electronic permittivity was typically 2% from the measured one, and at worst 35% too low."}, "notes": ["The indices and the reflectance, at normal incidence, hold well below the gap and above the vibrations, and the polarisability is by Clausius and Mossotti's relation. A single permittivity is a mean over directions, and the single index and the reflectance follow from the mean electronic permittivity. The principal indices are listed lowest first, and the birefringence is their spread.", "Tensors have x along a and y in the plane of a and b, and a Born tensor is that of the atom at its site's listed position, with a row for each direction of the field.", "The structure's stability wasn't tested in HSE06.", "The values leave out spin–orbit coupling.", "The remaining notes are on the crystal's structure and ground state.", "The gap of an oxide of Zn, Cd, In or tetravalent Sn in r²SCAN is often half the real one."], "values": {"electronic_permittivity": 3.92, "refractive_index": 1.98, "principal_refractive_indices": [1.947, 1.947, 2.041], "birefringence": 0.094, "reflectance_below_the_gap": 0.108, "electronic_polarisability_Å3_per_formula_unit": 4.27, "electronic_permittivity_tensor": [[3.79, 0, 0], [0, 3.79, 0], [0, 0, 4.16]], "born_charges_e": [{"site": "Sn", "mean": 4.31, "tensor": [[4.19, 0.43, 0], [0.43, 4.19, 0], [0, 0, 4.57]]}, {"site": "O", "mean": -2.16, "tensor": [[-2.09, -0.72, 0], [-0.72, -2.09, 0], [0, 0, -2.29]]}]}, "measured": ["The measured electronic permittivity is 4.17, along c, on a single crystal (quoted by Wang et al., arXiv:2401.12158, 2024).", "The measured electronic permittivity is 3.79, in the basal plane, on a single crystal (quoted by Wang et al., arXiv:2401.12158, 2024).", "The measured refractive index is 2.098, for visible light polarised along c (quoted by Fleischer et al., U.S. Geological Survey Bulletin 1627, 1984).", "The measured refractive index is 2.001, for visible light polarised in the basal plane (quoted by Fleischer et al., U.S. Geological Survey Bulletin 1627, 1984).", "An index that is measured with visible or near-infrared light lies above its long-wavelength limit, and the more so the nearer the light is to the gap.", "Measured: electronic permittivity 4 (rutile, directional average).", "Measured: electronic permittivity 4.05 (average over crystal directions).", "Measured: electronic permittivity 3.92 (rutile, low temperature).", "Measured: refractive index 2.1.", "Measured: refractive index 2.006 (rutile).", "Measured: refractive index 1.997 (at 589 nm).", "Measured: size of the birefringence 0.096 (cassiterite, at 589 nm, mean value, natural mineral).", "Measured: size of the birefringence 0.097 (cassiterite (rutile), at 589 nm)."], "structure": {"cell": {"a": 4.76, "c": 3.201}, "sites": [["Sn", "2a", 0, 0, 0], ["O", "4f", 0.3059, 0.3059, 0]], "relaxed_in": "r²SCAN", "starting_structure": "a measured one from the Crystallography Open Database"}, "ground_state": {"method": "r²SCAN", "program": "dft", "energy_above_hull_meV_per_atom": 0, "magnetic_order": "none"}, "run_times": {"this_property": ["HSE06 single point (6 atoms, 54 k-points): 31 s on 16 vCPUs (Intel Xeon).", "HSE06 DFPT permittivity and Born charges with their ground state (6 atoms, 54 k-points, 360-point k-mesh for the field's response in a reduced basis, 4×4×4 k-mesh for the exact exchange in that response): 3.1 min on 32 vCPUs (Intel Xeon).", "Together these used 1.8 vCPU-hours."]}}